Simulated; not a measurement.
{"formula": "YSc7", "space_group": "Immm", "property": "plasma frequency and Fermi velocity", "method": {"name": "r²SCAN", "program": "The DFT code and BoltzTraP2 26.3.1", "known_error": "In our tests on 28 metals, its plasma frequencies missed the measured ones by 13% in the median and were mostly too high, most of all in the magnets Fe and FeSn, at 1.7 and 2.6 times the measured."}, "notes": ["BoltzTraP2 interpolated the bands from 630 irreducible k-points. The sums over the Fermi surface are at 300 K, without spin–orbit coupling. The plasma frequency is Drude's, unscreened. All electrons are taken to have one mean free path λ, which isn't calculated. Correlations that make electrons heavier are left out.", "These are the figures of the magnetic order that is given, and can change much with that order.", "The remaining notes are on the crystal's structure and ground state.", "r²SCAN can give a metal moments that are too large, or that the real one lacks, and can choose the wrong order."], "values": {"plasma_frequency_eV": 1.84, "rms_fermi_velocity_1e5_m_per_s": 1.94, "resistivity_times_mean_free_path_1e-16_ohm_m2": 30.1, "lowest_plasma_frequency_eV": 1.25, "highest_plasma_frequency_eV": 2.56, "resistivity_times_mean_free_path_along_best_axis_1e-16_ohm_m2": 17.1, "resistivity_times_mean_free_path_along_worst_axis_1e-16_ohm_m2": 58.9}, "structure": {"cell": {"a": 3.264, "b": 10.342, "c": 12.35}, "sites": [["Y", "2a", 0, 0, 0], ["Sc", "2d", 0.5, 0, 0.5], ["Sc", "4j", 0.5, 0, 0.2435], ["Sc", "8l", 0, 0.2275, 0.3684]], "relaxed_in": "r²SCAN", "starting_structure": "a calculated one from the Alexandria database"}, "ground_state": {"method": "r²SCAN", "program": "dft", "energy_above_hull_meV_per_atom": 51, "magnetic_order": "antiferromagnetic"}, "notes_on_the_results": {"notes": ["The plasma frequency is 2.56 eV along a, 1.42 along b and 1.25 along c, with a root mean square of 1.84. On their own k-mesh, these sums have 0.90 states per eV and atom at the Fermi level.", "The resistivity times λ is 17.1 × 10⁻¹⁶ Ω m² along a, 41.7 along b and 58.9 along c, with a harmonic mean of 30.1."]}, "run_times": {"this_property": ["r²SCAN single point with band energies, 7 runs (16 atoms, 216 k-points, spin-polarised): from 38 s (bands at 44 k-points) to 2.4 min (bands at 630 k-points) on 16 vCPUs (AMD EPYC), summing to 12 min.", "BoltzTraP2, band interpolation and Boltzmann transport, 4 runs (16 atoms): from 6 s (30 bands, 44 irreducible k-points) to 9 s (32 bands, 630 irreducible k-points) on 4 vCPUs (AMD EPYC), summing to 28 s.", "Together these used 3.2 vCPU-hours."]}}